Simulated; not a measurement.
{"formula": "BaMn2P2", "space_group": "I4/mmm", "property": "the elastic constants, and the bulk, shear and Young's moduli, in a hybrid", "method": {"name": "small strains in a hybrid, starting from the crystal as relaxed in r²SCAN0", "program": "dft", "run_in": "r²SCAN0", "as_run": ["The DFT code strained the relaxed crystal in r²SCAN0. Its stresses aren't corrected for its coarse k-mesh, since we make no such correction for a magnetic insulator."], "in_general": "The crystal is strained slightly along each independent direction, in the hybrid that relaxed it and its own magnetic order. Each cell's atoms are relaxed on a coarse k-mesh, and r²SCAN's change of stress on a fine one corrects for that, except in a magnetic or correlated insulator, or where a strain nearly closes r²SCAN's gap. The moduli are Hill's means at 0 K. The DFT code relaxes the crystal and each strained cell's atoms, and gives the stresses. Our own scripts combine them and fit the constants."}, "notes": ["The DFT code strained the relaxed crystal in r²SCAN0. Its stresses aren't corrected for its coarse k-mesh, since we make no such correction for a magnetic insulator."], "structure": {"cell": {"a": 4.122, "c": 13.283}, "sites": [["Ba", "2a", 0, 0, 0], ["Mn", "4d", 0, 0.5, 0.25], ["P", "4e", 0, 0, 0.358]], "relaxed_in": "r²SCAN0", "starting_structure": "a measured one from the Crystallography Open Database"}, "values": {"bulk_modulus_in_GPa": 54, "shear_modulus_in_GPa": 32, "Young's_modulus_in_GPa": 81}, "notes_on_the_results": {"notes": ["Elastic constants in GPa (atoms relaxed under strains of about 1%, x along a and y in the plane of a and b): C₁₁ = 128, C₁₂ = 13.5, C₁₃ = 28.1, C₃₃ = 91.3, C₄₄ = 21.2, C₆₆ = 39.1.", "A polycrystal, by Hill's mean: bulk modulus 53.8 GPa, shear modulus 32.4 GPa, Young's modulus 81.0 GPa, Poisson's ratio 0.25."]}, "run_times": {"this_calculation": ["r²SCAN0 relaxation in a fixed cell for the elastic constants, 5 runs (5 atoms, 64 k-points, spin-polarised): from 10 s (1 step) to 28 s (4 steps) on 16 vCPUs (AMD EPYC), summing to 1.7 min."]}}